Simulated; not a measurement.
{"formula": "Ca2NpVO6", "space_group": "P2_1/c", "property": "electric field gradients and quadrupole couplings", "method": {"name": "r²SCAN+U (U = 1 eV on Np and 1 eV on V)", "program": "dft", "known_error": "In our tests on 74 crystals, none a known magnet or with a U, 83 quadrupole couplings lay typically 10% from the measured ones, but small ones can be far off, and in four salts with nearly degenerate d orbitals Fe's Mössbauer splittings were mostly 1.6 to 3 times too large."}, "notes": ["The gradients are for atoms at rest. Vzz is the tensor's principal value of largest size. A coupling is the size of eQVzz/h, for the isotope's tabulated quadrupole moment Q (Stone, IAEA, INDC(NDS)-0833, 2021). A site's number counts its element's sites in the structure's order.", "Spin–orbit coupling is left out, which can move the gradients at and beside Np. In our tests it moved some heavy elements' by next to nothing, and Bi's in Bi₂Se₃ by over half.", "The gradients are those of the magnetic state, whose order, uneven filling of the orbitals or slight distortion can give a site a gradient or an asymmetry that the structure's symmetry forbids. Where it makes a site's atoms differ, the largest is given. An NQR line leaves out the hyperfine field of that order, which would split it.", "The remaining notes are on the crystal's structure and ground state.", "The ground state's moments on neptunium are the spins alone, without the orbital moments that spin–orbit coupling brings. The real moments on neptunium, and their order, may be quite different, or they may vanish.", "In our tests on oxides, the gap in r²SCAN with a U missed measured ones by 0.5 eV on average, and was about as often too wide as too narrow.", "r²SCAN+U can choose the wrong magnetic order, or give one to a crystal that really has none."], "caution": "Some of these results are doubtful; see the notes after them.", "structure": {"cell": {"a": 5.559, "b": 5.728, "c": 9.676, "beta": 124.73}, "sites": [["Ca", "4e", 0.2653, 0.0516, 0.7508], ["Np", "2a", 0, 0, 0], ["V", "2d", 0.5, 0, 0.5], ["O", "4e", 0.1556, 0.0422, 0.2612], ["O", "4e", 0.2534, 0.7015, 0.0544], ["O", "4e", 0.3721, 0.2129, 0.0583]], "relaxed_in": "r²SCAN+U (U = 1 eV on Np and 1 eV on V)", "starting_structure": "a calculated one from the Alexandria database"}, "values": {"sites": {"Ca": {"Vzz_1e21_V_per_m2": -2.56, "asymmetry": 0.36, "isotope": "43Ca", "quadrupole_coupling_size_MHz": 2.52, "highest_NQR_line_MHz": 0.534}, "Np": {"Vzz_1e21_V_per_m2": null}, "V": {"Vzz_1e21_V_per_m2": -6.74, "asymmetry": 0.26, "Vzz_axis": "towards a neighbouring O", "isotope": "51V", "quadrupole_coupling_size_MHz": 8.48, "highest_NQR_line_MHz": 1.8}, "O1": {"Vzz_1e21_V_per_m2": 2.2, "asymmetry": 0.28, "isotope": "17O", "quadrupole_coupling_size_MHz": 1.36, "highest_NQR_line_MHz": 0.401}, "O2": {"Vzz_1e21_V_per_m2": 2.0, "asymmetry": 0.81, "isotope": "17O", "quadrupole_coupling_size_MHz": 1.24, "highest_NQR_line_MHz": 0.337}, "O3": {"Vzz_1e21_V_per_m2": -1.92, "asymmetry": 0.68, "isotope": "17O", "quadrupole_coupling_size_MHz": 1.19, "highest_NQR_line_MHz": 0.332}}}, "ground_state": {"method": "r²SCAN+U", "program": "dft", "energy_above_hull_meV_per_atom": 87, "magnetic_order": "ferromagnetic"}, "notes_on_the_results": {"notes": ["In 10²¹ V/m², Vzz comes out as −9.52 (asymmetry 0.58) at Np. That isn't given as a value, since the f shell may be partly filled, and this calculation can't be relied on for which of its orbitals are filled.", "By Löwdin's projections, V's d orbitals hold 3.25 electrons, and dxy + dx²−y² − (dxz + dyz)/2 − dz² is −0.64, with z along the axis of Vzz. These counts move charge from anions to cations, so they compare only between sites with like neighbours, and to about 0.03 electron. A positive imbalance makes Vzz more positive, but uneven p orbitals, which aren't counted, often outweigh it.", "Where the asymmetry is near 1, Vzz's sign and axis say little.", "The remaining notes are on the crystal's structure and ground state.", "The electrons with a U may settle in several states, and this is the lowest that a search found in this cell."]}, "run_times": {"this_property": ["r²SCAN+U single point with electric field gradients (20 atoms, 160 k-points, spin-polarised): 2.1 min on 16 vCPUs (Intel Xeon).", "r²SCAN+U single point (20 atoms, 160 k-points, spin-polarised): 93 s on 16 vCPUs (Intel Xeon).", "Together these used 59 vCPU-minutes."]}}